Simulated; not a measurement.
{"material": "NiAl(110) on B-ended W₂B(001) (CuAl₂ structure)", "family": "metal films on borides", "design": {"metal": "NiAl(110)", "substrate": "W2B(001):B"}, "interface": "NiAl(110) on B-ended W₂B(001) (CuAl₂ structure)", "metal_structure": "caesium chloride", "model": "A clean film on a clean face, at 0 K. It is strained to a common cell with at least six of its atoms to a layer, and never to a smaller one or a multiple of that, even where the two lattices match, so it usually meets the face at many different sites. The work of adhesion is the work to part them, or twice the metal's surface energy if that is less. The contact angle follows from it by the Young–Dupré equation.", "method": "r²SCAN+rVV10 with PAW at 450 eV, in the DFT code. The learned potential PET-MAD searched for the face's reconstruction and the film's placing, and DFT relaxed the lowest that it found, with the ceramic's lower half held and the film's outer layers rigid. There is no dipole correction. Each material's crystal and surface energy, and an insulator's band edges, were calculated once beforehand, and aren't among this design's timed runs.", "check_against_measurements": {"summary": "The work of adhesion was compared with published wetting, mostly read at second hand (Samsonov 1973, Passerone 2006 and 2007, and others). Nearly all is of liquid drops, whose works were divided by 0.78, the median ratio of the liquids' measured tensions to the calculated surface energies. On 18 pairs, changes were 1.21 J/m² off, against 1.36 for predicting none. All 18 were calculated to wet fully, though 13 were measured at over 90°, perhaps on oxidised faces. Each value is then twice the metal's surface energy, whatever the substrate. With one disputed pair, Cu on TiB₂, the method is no better than predicting no change. The height is unchecked. Those pairs are all on TiB₂, ZrB₂ and HfB₂, so the other borides are unchecked, as are films of Sb, Bi and compounds.", "properties": {"work of adhesion": {"bar": "missed, with an error in a change of 1.21 J/m² where at most 0.45 was allowed, and 55% of signs right where 80% were needed", "least_change_taken_as_resolved": "1.3 J/m²"}}}, "warnings": ["This face's ending names its highest atoms, or an ionic crystal's highest cation, which needn't make up its whole outer plane.", "The film is perfectly ordered, and none of its elements is let gather at a face. Its contact angle is only formal."], "work_of_adhesion_J_per_m2": 3.59, "work_to_part_J_per_m2": 3.59, "work_to_part_before_sides_relax_J_per_m2": 4.17, "work_to_part_by_PET_MAD_J_per_m2": 3.03, "given_back_as_sides_relax_J_per_m2": {"film": 0.37, "ceramic": 0.21}, "contact_angle_degrees": 37, "metal_surface_energy_J_per_m2": 2.0, "ceramic_surface_energy_mean_of_both_faces_J_per_m2": 3.58, "first_layer_above_highest_ceramic_atom_angstrom": 1.58, "first_layer_to_nearest_ceramic_atom": {"Al–W": {"least_angstrom": 2.65, "mean_angstrom": 2.69, "film_atoms": 8, "film_atoms_near_the_least": 8, "near_means_within_angstrom": 0.35}, "Al–B": {"least_angstrom": 2.21, "mean_angstrom": 2.29, "film_atoms": 8, "film_atoms_near_the_least": 8, "near_means_within_angstrom": 0.35}, "Ni–W": {"least_angstrom": 2.58, "mean_angstrom": 2.72, "film_atoms": 8, "film_atoms_near_the_least": 8, "near_means_within_angstrom": 0.35}, "Ni–B": {"least_angstrom": 1.94, "mean_angstrom": 2.21, "film_atoms": 8, "film_atoms_near_the_least": 4, "near_means_within_angstrom": 0.35}}, "in_the_top_angstrom_of_a_cell_of_the_bare_face": "2 B and 4 W", "area_angstrom2": 92.4, "film_principal_strains": [0.0303, -0.0286], "angle_as_laid_between_film_shortest_in_plane_bond_and_face_shortest_repeat_degrees": 33.7, "k_mesh": [5, 2, 1], "crystals": ["W₂B is indexed in I4/mcm, with a = 5.551 Å, c = 4.748 Å, as DFT relaxed it. It started from the Crystallography Open Database's entry 1511333, which PET-MAD relaxed first.", "NiAl is indexed in Pm-3m, with a = 2.857 Å, as DFT relaxed it. It started from the Crystallography Open Database's entry 9008802, which PET-MAD relaxed first."], "structure_relaxed_by_PET_MAD": {"cell_angstrom": [[5.551, 0.0, 0.0], [0.0, 16.652, 0.0], [0.0, 0.0, 26.585]], "elements": ["W", "W", "W", "W", "W", "W", "W", "W", "W", "W", "W", "W", "B", "B", "B", "B", "B", "B", "W", "W", "W", "W", "W", "W", "W", "W", "W", "W", "W", "W", "B", "B", "B", "B", "B", "B", "W", "W", "W", "W", "W", "W", "W", "W", "W", "W", "W", "W", "B", "B", "B", "B", "B", "B", "W", "W", "W", "W", "W", "W", "W", "W", "W", "W", "W", "W", "B", "B", "B", "B", "B", "B", "Al", "Al", "Al", "Al", "Al", "Al", "Al", "Al", "Ni", "Ni", "Ni", "Ni", "Ni", "Ni", "Ni", "Ni", "Al", "Al", "Al", "Al", "Al", "Al", "Al", "Al", "Ni", "Ni", "Ni", "Ni", "Ni", "Ni", "Ni", "Ni", "Al", "Al", "Al", "Al", "Al", "Al", "Al", "Al", "Ni", "Ni", "Ni", "Ni", "Ni", "Ni", "Ni", "Ni", "Al", "Al", "Al", "Al", "Al", "Al", "Al", "Al", "Ni", "Ni", "Ni", "Ni", "Ni", "Ni", "Ni", "Ni"], "positions_angstrom": [[4.522, 1.905, 5.502], [4.522, 7.456, 5.502], [4.522, 13.006, 5.502], [1.036, 3.651, 5.5], [1.036, 9.202, 5.5], [1.036, 14.753, 5.5], [1.902, 1.037, 5.5], [1.902, 6.588, 5.5], [1.902, 12.139, 5.5], [3.643, 4.522, 5.502], [3.643, 10.073, 5.502], [3.643, 15.624, 5.502], [2.777, 2.777, 6.728], [2.777, 8.328, 6.728], [2.777, 13.878, 6.728], [0.0, 0.002, 6.361], [0.0, 5.552, 6.361], [0.0, 11.103, 6.361], [1.798, 4.615, 7.799], [1.798, 10.165, 7.799], [1.798, 15.716, 7.799], [3.756, 0.938, 7.797], [3.756, 6.488, 7.797], [3.756, 12.039, 7.797], [4.614, 3.754, 7.798], [4.614, 9.304, 7.798], [4.614, 14.855, 7.798], [0.937, 1.797, 7.798], [0.937, 7.348, 7.798], [0.937, 12.899, 7.798], [0.0, 0.0, 9.002], [0.0, 5.551, 9.002], [0.0, 11.102, 9.002], [2.775, 2.775, 9.002], [2.775, 8.326, 9.002], [2.775, 13.877, 9.002], [4.609, 1.85, 10.215], [4.589, 7.405, 10.177], [4.621, 12.924, 10.204], [0.94, 3.702, 10.215], [0.927, 9.281, 10.202], [0.96, 14.799, 10.176], [1.856, 0.964, 10.204], [1.823, 6.483, 10.176], [1.844, 12.038, 10.213], [3.696, 4.592, 10.207], [3.708, 10.17, 10.216], [3.728, 15.725, 10.178], [2.775, 2.776, 11.487], [2.729, 8.323, 11.39], [2.821, 13.882, 11.391], [0.047, -0.004, 11.374], [-0.044, 5.556, 11.375], [0.0, 11.102, 11.472], [1.703, 4.608, 12.633], [1.805, 10.126, 12.607], [1.984, 15.783, 12.467], [3.846, 0.946, 12.63], [3.563, 6.424, 12.466], [3.743, 12.08, 12.608], [4.584, 3.754, 12.606], [4.482, 9.274, 12.631], [4.764, 14.75, 12.465], [0.965, 1.798, 12.608], [0.787, 7.454, 12.468], [1.069, 12.931, 12.633], [0.119, -0.127, 13.345], [-0.121, 5.677, 13.342], [-0.001, 11.103, 13.394], [2.775, 2.777, 13.392], [2.654, 8.202, 13.342], [2.894, 14.007, 13.341], [6.897, 19.549, 15.05], [6.736, 15.061, 14.875], [6.979, 11.221, 15.051], [7.142, 23.389, 14.875], [9.752, 19.31, 15.052], [9.51, 15.472, 14.872], [9.675, 10.983, 15.052], [9.917, 23.796, 14.872], [8.611, 21.442, 14.846], [8.045, 17.419, 14.848], [8.305, 13.13, 15.092], [8.35, 9.076, 15.093], [5.573, 21.457, 15.094], [5.528, 17.403, 15.094], [5.27, 13.115, 14.85], [5.835, 9.087, 14.849], [7.012, 21.52, 17.023], [6.916, 17.335, 17.053], [6.866, 13.194, 17.022], [6.962, 9.01, 17.053], [9.736, 21.518, 17.053], [9.641, 17.336, 17.023], [9.692, 13.193, 17.053], [9.787, 9.008, 17.023], [8.326, 19.426, 17.047], [8.253, 15.237, 16.942], [8.327, 11.102, 17.046], [8.402, 23.617, 16.944], [5.551, 19.427, 17.046], [5.476, 15.292, 16.943], [5.552, 11.102, 17.047], [5.626, 23.564, 16.942], [6.939, 19.428, 19.064], [6.939, 15.265, 19.064], [6.939, 11.102, 19.064], [6.939, 23.592, 19.064], [9.714, 19.428, 19.064], [9.714, 15.265, 19.064], [9.714, 11.102, 19.064], [9.714, 23.592, 19.064], [8.327, 21.51, 19.064], [8.327, 17.347, 19.064], [8.327, 13.184, 19.064], [8.327, 9.021, 19.064], [5.551, 21.51, 19.064], [5.551, 17.347, 19.064], [5.551, 13.184, 19.064], [5.551, 9.021, 19.064], [6.939, 21.51, 21.085], [6.939, 17.347, 21.085], [6.939, 13.184, 21.085], [6.939, 9.021, 21.085], [9.714, 21.51, 21.085], [9.714, 17.347, 21.085], [9.714, 13.184, 21.085], [9.714, 9.021, 21.085], [8.327, 19.428, 21.085], [8.327, 15.265, 21.085], [8.327, 11.102, 21.085], [8.327, 23.592, 21.085], [5.551, 19.428, 21.085], [5.551, 15.265, 21.085], [5.551, 11.102, 21.085], [5.551, 23.592, 21.085]]}, "structure_relaxed_by_DFT": {"cell_angstrom": [[5.551, 0.0, 0.0], [0.0, 16.652, 0.0], [0.0, 0.0, 26.585]], "elements": ["W", "W", "W", "W", "W", "W", "W", "W", "W", "W", "W", "W", "B", "B", "B", "B", "B", "B", "W", "W", "W", "W", "W", "W", "W", "W", "W", "W", "W", "W", "B", "B", "B", "B", "B", "B", "W", "W", "W", "W", "W", "W", "W", "W", "W", "W", "W", "W", "B", "B", "B", "B", "B", "B", "W", "W", "W", "W", "W", "W", "W", "W", "W", "W", "W", "W", "B", "B", "B", "B", "B", "B", "Al", "Al", "Al", "Al", "Al", "Al", "Al", "Al", "Ni", "Ni", "Ni", "Ni", "Ni", "Ni", "Ni", "Ni", "Al", "Al", "Al", "Al", "Al", "Al", "Al", "Al", "Ni", "Ni", "Ni", "Ni", "Ni", "Ni", "Ni", "Ni", "Al", "Al", "Al", "Al", "Al", "Al", "Al", "Al", "Ni", "Ni", "Ni", "Ni", "Ni", "Ni", "Ni", "Ni", "Al", "Al", "Al", "Al", "Al", "Al", "Al", "Al", "Ni", "Ni", "Ni", "Ni", "Ni", "Ni", "Ni", "Ni"], "positions_angstrom": [[4.522, 1.905, 5.502], [4.522, 7.456, 5.502], [4.522, 13.006, 5.502], [1.036, 3.651, 5.5], [1.036, 9.202, 5.5], [1.036, 14.753, 5.5], [1.902, 1.037, 5.5], [1.902, 6.588, 5.5], [1.902, 12.139, 5.5], [3.643, 4.522, 5.502], [3.643, 10.073, 5.502], [3.643, 15.624, 5.502], [2.777, 2.777, 6.728], [2.777, 8.328, 6.728], [2.777, 13.878, 6.728], [0.0, 0.002, 6.361], [0.0, 5.552, 6.361], [0.0, 11.103, 6.361], [1.798, 4.615, 7.799], [1.798, 10.165, 7.799], [1.798, 15.716, 7.799], [3.756, 0.938, 7.797], [3.756, 6.488, 7.797], [3.756, 12.039, 7.797], [4.614, 3.754, 7.798], [4.614, 9.304, 7.798], [4.614, 14.855, 7.798], [0.937, 1.797, 7.798], [0.937, 7.348, 7.798], [0.937, 12.899, 7.798], [0.0, 0.0, 9.002], [0.0, 5.551, 9.002], [0.0, 11.102, 9.002], [2.775, 2.775, 9.002], [2.775, 8.326, 9.002], [2.775, 13.877, 9.002], [4.603, 1.834, 10.212], [4.589, 7.398, 10.166], [4.618, 12.916, 10.196], [0.948, 3.717, 10.212], [0.934, 9.288, 10.196], [0.963, 14.806, 10.167], [1.848, 0.968, 10.194], [1.818, 6.485, 10.168], [1.832, 12.046, 10.215], [3.703, 4.584, 10.194], [3.72, 10.158, 10.215], [3.734, 15.719, 10.167], [2.776, 2.776, 11.483], [2.73, 8.318, 11.375], [2.822, 13.886, 11.375], [0.048, -0.009, 11.359], [-0.047, 5.561, 11.36], [0.001, 11.102, 11.473], [1.704, 4.598, 12.611], [1.811, 10.116, 12.607], [1.978, 15.772, 12.463], [3.848, 0.954, 12.611], [3.574, 6.432, 12.463], [3.741, 12.089, 12.607], [4.586, 3.76, 12.604], [4.479, 9.279, 12.616], [4.751, 14.756, 12.462], [0.965, 1.792, 12.604], [0.801, 7.448, 12.462], [1.073, 12.926, 12.616], [0.116, -0.126, 13.356], [-0.115, 5.678, 13.356], [0.001, 11.102, 13.391], [2.776, 2.776, 13.388], [2.66, 8.198, 13.362], [2.893, 14.007, 13.361], [6.906, 19.538, 15.073], [6.747, 15.081, 14.894], [6.972, 11.211, 15.074], [7.133, 23.404, 14.895], [9.748, 19.319, 15.072], [9.521, 15.453, 14.895], [9.681, 10.994, 15.074], [9.907, 23.777, 14.894], [8.589, 21.428, 14.816], [8.065, 17.43, 14.816], [8.313, 13.11, 15.08], [8.341, 9.095, 15.08], [5.565, 21.436, 15.077], [5.538, 17.422, 15.078], [5.291, 13.105, 14.826], [5.811, 9.1, 14.827], [7.009, 21.522, 17.006], [6.924, 17.332, 17.031], [6.868, 13.197, 17.007], [6.955, 9.006, 17.034], [9.73, 21.525, 17.031], [9.644, 17.335, 17.006], [9.698, 13.199, 17.034], [9.785, 9.007, 17.007], [8.327, 19.428, 17.051], [8.26, 15.222, 16.951], [8.327, 11.102, 17.054], [8.394, 23.635, 16.951], [5.551, 19.429, 17.052], [5.483, 15.309, 16.948], [5.551, 11.102, 17.052], [5.619, 23.548, 16.948], [6.939, 19.429, 19.052], [6.939, 15.266, 19.052], [6.939, 11.102, 19.052], [6.939, 23.592, 19.052], [9.714, 19.429, 19.052], [9.714, 15.266, 19.052], [9.714, 11.102, 19.052], [9.714, 23.592, 19.052], [8.327, 21.51, 19.052], [8.327, 17.347, 19.052], [8.327, 13.184, 19.052], [8.327, 9.021, 19.052], [5.551, 21.51, 19.052], [5.551, 17.347, 19.052], [5.551, 13.184, 19.052], [5.551, 9.021, 19.052], [6.939, 21.51, 21.072], [6.939, 17.347, 21.072], [6.939, 13.184, 21.072], [6.939, 9.021, 21.072], [9.714, 21.51, 21.072], [9.714, 17.347, 21.072], [9.714, 13.184, 21.072], [9.714, 9.021, 21.072], [8.327, 19.429, 21.072], [8.327, 15.266, 21.072], [8.327, 11.102, 21.072], [8.327, 23.592, 21.072], [5.551, 19.429, 21.072], [5.551, 15.266, 21.072], [5.551, 11.102, 21.072], [5.551, 23.592, 21.072]]}, "run_times": ["search of a film's placings with PET-MAD (136 atoms): 127 s on 16 vCPUs (AMD EPYC).", "r²SCAN+rVV10 relaxation of a slab, 5 runs (64 to 136 atoms): 71 to 340 s each on 16 vCPUs (AMD EPYC)."]}